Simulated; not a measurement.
{"formula": "LiMgVO4", "space_group": "Cmcm", "property": "relaxed structure and ground state", "method": {"name": "revPBE", "program": "dft", "in_general": "The crystal is relaxed with density functional theory in a plane-wave PAW code, using revPBE, a GGA functional, with spin. DFT starts from a learned potential's guess (PET-MAD or PET-OMat) where that lies near the starting structure, and from the starting structure too where the guess goes far. A few collinear magnetic orders are tried wherever a moment survives, and the relaxation keeps the starting symmetry unless such an order lowers it. All this is at 0 K, for perfectly ordered crystals, without zero-point energy, spin–orbit coupling, a Hubbard U or long-range dispersion forces."}, "structure": {"cell": {"a": 5.747, "b": 8.744, "c": 6.358}, "sites": [["Li", "4c", 0, 0.3372, 0.25], ["Mg", "4a", 0, 0, 0], ["V", "4c", 0, 0.6457, 0.25], ["O", "8f", 0, 0.2417, 0.5327], ["O", "8g", 0.2439, 0.5223, 0.25]], "relaxed_in": "revPBE", "starting_structure": "a measured one from the Crystallography Open Database", "before_relaxation": {"space_group": "Cmcm", "cell": {"a": 5.628, "b": 8.612, "c": 6.238}, "sites": [["Li", "4c", 0, 0.3359, 0.25], ["Mg", "4a", 0, 0, 0], ["V", "4c", 0, 0.649, 0.25], ["O", "8f", 0, 0.2416, 0.5314], ["O", "8g", 0.2474, 0.5191, 0.25]]}}, "values": {"volume_Å3_per_atom": 11.41, "density_g_per_cm3": 3.04, "formation_energy_eV_per_atom": -2.403, "band_gap_eV": 3.44, "least_direct_gap_eV": 3.57, "magnetic_order": "none"}, "measured": ["Measured at 293 K: a = 5.628 Å, b = 8.612 Å and c = 6.238 Å (European Journal of Solid State and Inorganic Chemistry 25, 609, 1988; COD 4030193). The relaxed volume is 5.7% larger. In the measured cell, the relaxed fractional coordinates put every atom within 0.04 Å of its measured place."], "notes_on_the_results": {"notes": ["Relaxed LiMgVO₄: space group Cmcm, 14 atoms in the primitive cell, 11.41 Å³ per atom, 3.04 g/cm³", "Neighbours: Li has 4 O (2 at 1.98 and 2 at 2.14 Å) [LiO₄, with angles of 82, 109 and 130°]. Mg has 6 O (2 at 2.12 and 4 at 2.18 Å) [MgO₆ octahedron, angles 85 to 95°]. V has 4 O (2 at 1.70 and 2 at 1.77 Å) [VO₄ tetrahedron]. O1 has 1 V at 1.70 Å, 1 Li at 1.98 Å and 1 Mg at 2.12 Å. O2 has 1 V at 1.77 Å, 1 Li at 2.14 Å and 2 Mg at 2.18 Å. The shortest Li–V distance is 2.70 Å, Mg–Mg 3.18 Å, Li–Mg 3.35 Å and Mg–V 3.48 Å.", "Formation energy: −2.403 eV per atom, from bcc Li (space group Im-3m), hcp Mg (space group P6_3/mmc), bcc V (space group Im-3m) and O₂ molecules.", "Magnetism: no moments survive from a start with parallel spins.", "Band gap (revPBE): 3.44 eV, indirect, from the zone-boundary point k = (0, 1, 0) to Γ. The least direct gap is 3.57 eV, at Γ. Here k is in the reciprocal axes of the conventional cell."]}, "run_times": {"this_calculation": ["revPBE single point, 2 runs (14 atoms): 6 s (60 k-points, spin-polarised) and 11 s (240 k-points) on 4 vCPUs (AMD EPYC).", "revPBE relaxation (14 atoms, 60 k-points, 7 steps): 8 s on 4 vCPUs (AMD EPYC).", "revPBE single point with band energies, 2 runs (14 atoms, 60 k-points): 4 s (bands at 8 k-points) and 8 s (bands at 91 k-points) on 4 vCPUs (AMD EPYC).", "Together these used 2.5 vCPU-minutes."]}}